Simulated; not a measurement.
{"formula": "Y(BH4)3", "space_group": "Fm-3c", "property": "point defect", "of": {"defect": "interstitial Y"}, "method": {"name": "r²SCAN supercell at one k-point, searched from several starting structures in PBEsol, corrected for its size, and set against HSE06's band edges", "program": "VASP 6.6.1, with our DFT code for the band edges and the permittivity, our DFT code for the search for higher spins, and pydefect 0.10.1 for the correction"}, "notes": ["Charges from +3 to −1 were calculated, in a supercell of 128 atoms whose images lie 11.0 Å apart. There, at one mean-value k-point, away from Γ, VASP relaxed eleven defect structures with PBEsol, and then, with r²SCAN, the best at each charge that the defect held. A relaxation stops, often at its first step in the second functional, once it is predicted to gain under 4 meV more in the first or 8 meV in the second, and that gain is counted. One that runs out of steps may have up to 50 meV left. The size correction (after Kumagai and Oba) uses a static permittivity of 5.0.", "The remaining notes are on the crystal's structure and ground state.", "The gap in r²SCAN is typically 20 to 30% too narrow, by our tests."], "caution": "Some of these results are doubtful; see the notes after them.", "values": {"host_band_gap_eV": 5.89, "stable_charges": [3, 2, 1, 0], "further_charges_may_be_stable": true, "transition_levels": [{"charges": "+3/+2", "above_valence_band_eV": 2.56, "below_conduction_band_eV": 3.34}, {"charges": "+2/+1", "above_valence_band_eV": 3.94, "below_conduction_band_eV": 1.95}, {"charges": "+1/0", "above_valence_band_eV": 4.8, "below_conduction_band_eV": 1.09}], "formation_energy_with_fermi_level_at_valence_band_top_eV": {"+3": null, "+2": -4.26, "+1": -0.32, "0": 4.48}, "formation_energy_with_fermi_level_in_mid_gap_eV": null, "growth_for_these_energies": {"chemical_potentials_from_elements_at_0_K_eV": {"Y": -2.27}, "in_equilibrium_with": ["solid YH₃ from the Materials Project", "solid YB₄ from the Materials Project"]}, "unpaired_electrons": {"+3": 0, "+2": 1, "+1": 2, "0": 1}}, "structure": {"cell": {"a": 10.993}, "sites": [["Y", "8b", 0, 0, 0], ["B", "24c", 0.25, 0, 0], ["H", "96i", 0, 0.0927, 0.1886]], "relaxed_in": "r²SCAN", "starting_structure": "a calculated one from the Open Quantum Materials Database"}, "ground_state": {"method": "r²SCAN", "program": "our DFT code", "energy_above_hull_meV_per_atom": 0, "magnetic_order": "none"}, "notes_on_the_results": {"notes": ["Aligned by the mean electrostatic potential, HSE06's valence-band top lies 0.54 eV below r²SCAN's, and its conduction-band bottom 0.28 eV above r²SCAN's, whose gap is 5.07 eV with the supercell's settings. Unless it is said below, a deep level stays put while those edges move, so its depth changes by that edge's shift.", "It isn't known whether the defect can turn negative.", "At a charge of +3, it has 9 H at 2.21 to 2.39 Å, and 7 H atoms have moved 0.6 to 0.8 Å off their sites. At a charge of +2, with one unpaired electron and 68% of the atoms' spin on one Y, it has 8 H at 2.20 to 2.46 Å and 1 B at 2.67 Å, and 4 H atoms have moved 0.7 to 0.9 Å off their sites. At a charge of +1, with two unpaired electrons and 65% of the atoms' spin on one Y, it has 8 H at 2.22 to 2.62 Å. At a charge of 0, with one unpaired electron and 92% of the atoms' spin on one Y, it has 7 H at 2.17 to 2.54 Å, and one H atom has moved 1.1 Å off its site.", "At a charge of −1 it or the atoms near it can rearrange, but the best such structure that was found seems to miss being stable by 0.34 eV (which isn't settled) where it comes nearest: it has 7 H at 2.09 to 2.49 Å, and 2 H atoms have moved 1.1 to 1.2 Å off their sites.", "By these energies the crystal can't form from H₂ at 1000 K and 1 bar (−0.71 eV for H), so the growth that needs the least of that gas is taken, whether or not it is the best. From its element at 0 K, whatever else that would form, it costs 2.28 eV less.", "Where a closed shell's last filled and first empty orbitals lay close in energy and were at least partly localised, our DFT code relaxed it in r²SCAN both without spin and as a triplet. For the charge of +1, where they lay 0.74 eV apart, the triplet was then relaxed in VASP too, and there it lies 0.16 eV lower than the closed shell, and so takes its place. For the charge of −1, where they lay 0.18 eV apart, the triplet was then relaxed in VASP too, and there it lies 0.03 eV higher than the closed shell once the spread carriers have moved with the band edges (0.25 eV lower before). So the spin at −1 is unsure in r²SCAN. No state with opposed spins and no net moment was sought.", "For the charge of −1 the higher spin is passed over only for how its spread carriers are counted. With the true, wider gap the defect might hold them otherwise than in r²SCAN, and that spin might then be the lower. So the energy at a charge of −1 turns on that, and isn't settled.", "These numbers aren't settled, and are only for information. With the Fermi level at the valence-band top, the formation energy came out at 10.71 eV at a charge of −1.", "With the Fermi level near enough to the valence-band top its energy is below zero, so it would form until it had pushed the Fermi level back.", "The size correction reaches 3.5 eV, so the energy at a charge of +3 and +2 is less sure. Each charge's spin was chosen at a k-point that splits degenerate levels, and in PBEsol unless another came close there or a triplet was run as above, so a higher one may be the true one. Only its likeliest places were calculated, so a lower one may have been missed. Only the nearest neighbours are listed, so longer bonds may be left out. Where Y has a partly filled d shell, its levels are less sure, since r²SCAN misplaces such a shell. HSE06 often makes so wide a gap too narrow, by a few tenths of an eV or, in the widest, by over 2 eV, so levels may lie further from one edge or both than is given, and one just inside the true gap may be missed. The edges' error also passes into the formation energies of charged states, and of those with a shallow or localised carrier.", "At one or more charges, the potentials at the distant atoms, on which the correction for the supercell's size is aligned, disagree among themselves. So that correction is unusually uncertain there, and the values that it's likeliest to spoil aren't given."], "on_the_method": {"known_error": "This sort of defect wasn't checked systematically, but donors' levels deeper than 0.1 eV were 0.4 eV from measured ones on average, and anion vacancies' 0.6 eV; formation energies were 0.5 eV off for Schottky and Frenkel pairs, nearly all in halides, and a like calculation of neutral oxygen vacancies was 0.8 eV off."}}, "run_times": {"this_property": ["Our DFT code, r²SCAN single point (32 atoms, 3×3×3 k-mesh): 4 s on 4 vCPUs (AMD EPYC).", "Our DFT code, HSE06 single point (32 atoms, 16 k-points): 14 s on 16 vCPUs (Intel Xeon).", "Our DFT code, r²SCAN single point with band energies (32 atoms, 4×4×4 k-mesh, bands at 4 k-points): 4 s on 4 vCPUs (AMD EPYC).", "Our DFT code, r²SCAN DFPT Γ-point phonons, permittivity and Born charges with their ground state (32 atoms, 3×3×3 k-mesh, further k-points of its own for the field's response): 15 s on 16 vCPUs (AMD EPYC).", "pydefect, finite-size charge corrections, 18 runs: 2 to 4 s each on 4 vCPUs (AMD EPYC), summing to 41 s.", "Our DFT code, r²SCAN relaxation of a supercell's atoms, to compare its spins, 4 runs (129 atoms, 1 k-point): from 92 s (2 steps) to 9.0 min (spin-polarised, 13 steps) on 4 vCPUs (Intel Xeon), summing to 21 min.", "Its runs, timed or not, include those on the perfect crystal, and any on an element, but not those behind its hull of competing phases."]}}